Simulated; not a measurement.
{"material": "amorphous Hf₂₈Al₂₁Zr₂₁Te₃₀ oxide", "family": "optical oxide films and glasses", "design": {"base": "Zr", "second": "Al", "second_percent": 21, "third": "Hf", "third_percent": 28, "fourth": "Te", "fourth_percent": 30}, "nominal_atomic_percent": {"Al": 7.25, "Hf": 9.67, "O": 65.46, "Te": 10.36, "Zr": 7.25}, "method": "One cell of this glass, which learned potentials quenched from the melt and DFT then relaxed. One cell's values scatter about the glass's. Springs kept the hot anions from pairing. So fast a quench leaves more disorder than a real glass has, and the composition may really crystallise or unmix. VASP then calculated the cells in r²SCAN+rVV10 at one k-point, without spin. A cell counts as relaxed if no force is over 0.15 eV/Å. A learned potential proposes how the ions follow a strain or a field, and directions in which it slides are pinned. That can leave one cell's modulus a fifth too high. The moduli are Voigt's averages, an upper bound. Neighbours are counted within 1.32 times the cation's usual distance to its three nearest anions, and their means are over the cations. The mean bond length averages each kind of bond's median. The formation energy is from the elements' crystals and molecules, whose runs had their own cutoff and k-meshes, with no correction. The electrons' responses are plain r²SCAN's. The spectrum is of independent electrons on a finer mesh, with the empty bands raised by HSE06's shift. Tauc's line is fitted where α is 30,000 to 200,000 per cm, and no gap is given where it ends well below the cells' lowest transitions. The index is at 633 nm, from ε∞ in a finite field, with that spectrum's dispersion.", "check_against_measurements": {"summary": "Against measurements on dense films and bulk glasses of oxides and oxynitrides, this method's mean error, and its root-mean-square error in a change, were: density 1% low and 5% (45 cases); Young's modulus 18% low and 21% (29 cases); index 1% high and 3% (34 cases); dielectric constant κ 3% low and 37% (76 cases); Tauc gap 13% low and 23% (31 cases, and 1 with no value). Over amorphous materials of all sorts, they were 1% high and 2% for 50 bond lengths, and 1% high and 13% for 53 coordination numbers. No formation energy or thermal conductivity was compared.", "properties": {"density": {"bar": "met", "least_change_taken_as_resolved": "12%"}, "Young's modulus": {"bar": "missed, with an error in a change of 21% (23% among films), against a bar of 11% and 64% for predicting no change", "least_change_taken_as_resolved": "26%"}, "refractive index": {"bar": "missed, with an error in a change of 4.1% among films, against a bar of 3.5% and 19% for predicting no change", "least_change_taken_as_resolved": "7%"}, "dielectric constant κ": {"bar": "missed, with an error in a change of 37% (45% among films), against a bar of 15% and 90% for predicting no change", "least_change_taken_as_resolved": "57%"}, "Tauc gap": {"bar": "missed, with an error in a change of 23%, against a bar of 9% and 39% for predicting no change", "least_change_taken_as_resolved": "26%"}, "mean bond length": {"bar": "missed, with an error in a change of 2.7% among films, against a bar of 2% and 22% for predicting no change", "least_change_taken_as_resolved": "4%"}, "mean coordination number": {"bar": "missed, with an error in a change of 13% (15% among films), against a bar of 10% and 69% for predicting no change", "least_change_taken_as_resolved": "17%"}}}, "atoms_in_the_cell": {"Al": 6, "Hf": 10, "O": 65, "Te": 11, "Zr": 7}, "density_g_per_cm3": 6.209, "youngs_modulus_gpa": 82.609, "mean_coordination": 5.147, "mean_bond_length_angstrom": 2.028, "formation_energy_ev_per_atom": -2.728, "static_dielectric_constant": 16.387, "refractive_index": 2.059, "tauc_gap_ev": 4.223, "bulk_modulus_gpa": 70.928, "shear_modulus_gpa": 31.629, "electronic_dielectric_constant": 4.072, "hse06_gap_between_levels_at_gamma_ev": 3.656, "failures": [], "structure_from_the_learned_potential": {"cubic_cell_side_angstrom": 11.136, "positions_angstrom": {"Al": [[11.023, 10.469, 6.548], [9.259, 6.425, 3.708], [2.571, 0.669, 5.979], [4.756, 7.385, 6.929], [10.685, 3.942, 5.163], [7.275, 7.585, 8.505]], "Hf": [[3.56, 5.068, 1.686], [0.33, 10.426, 9.942], [8.307, 6.597, 1.029], [7.712, 5.068, 6.768], [1.826, 8.523, 8.051], [8.671, 10.624, 0.889], [1.525, 1.915, 2.847], [1.822, 6.948, 11.032], [3.965, 3.38, 4.472], [6.862, 3.907, 3.354]], "O": [[1.21, 10.968, 2.822], [9.464, 4.193, 9.296], [0.849, 4.434, 6.164], [8.476, 8.193, 3.678], [3.838, 6.924, 2.757], [7.912, 8.649, 0.912], [2.595, 3.704, 2.932], [0.871, 3.647, 8.639], [5.427, 0.754, 8.195], [1.521, 10.432, 5.963], [6.491, 7.166, 6.934], [5.406, 9.13, 2.056], [6.203, 2.788, 10.117], [0.044, 9.554, 8.031], [7.839, 5.682, 2.934], [6.195, 9.16, 8.959], [1.83, 7.141, 6.443], [8.554, 1.46, 0.62], [3.194, 1.436, 1.802], [6.681, 4.652, 5.197], [4.22, 0.597, 10.671], [6.944, 10.583, 10.77], [3.262, 5.197, 5.348], [8.618, 1.912, 9.022], [9.324, 3.735, 6.367], [0.31, 2.938, 1.646], [10.598, 9.879, 0.839], [3.636, 6.09, 10.981], [8.467, 8.928, 8.16], [2.351, 10.453, 8.801], [10.184, 0.864, 6.747], [0.257, 5.65, 10.834], [10.435, 5.021, 3.792], [1.16, 8.582, 10.056], [10.003, 6.841, 2.086], [9.026, 6.646, 5.54], [4.118, 9.158, 10.681], [3.866, 8.681, 7.751], [4.522, 2.869, 6.424], [5.611, 2.32, 4.035], [3.37, 3.852, 8.755], [6.348, 6.814, 9.902], [9.199, 7.029, 10.412], [9.38, 10.537, 10.053], [10.905, 2.228, 4.351], [4.191, 3.671, 0.294], [6.518, 4.458, 8.2], [2.555, 1.841, 4.644], [8.536, 6.356, 8.118], [10.106, 9.409, 5.451], [2.205, 1.74, 7.341], [0.273, 1.246, 9.229], [6.125, 6.752, 1.295], [1.717, 8.472, 1.506], [4.216, 7.703, 5.234], [9.332, 0.008, 2.857], [8.481, 2.694, 3.39], [1.619, 0.112, 0.122], [4.269, 0.108, 5.936], [6.773, 3.552, 1.276], [1.669, 5.78, 1.668], [4.963, 4.629, 3.071], [9.091, 4.659, 0.714], [4.199, 5.965, 7.803], [1.834, 6.581, 8.874]], "Te": [[8.449, 8.519, 5.534], [0.341, 9.318, 2.452], [7.769, 10.583, 8.916], [5.616, 1.361, 6.37], [2.604, 6.865, 4.686], [10.18, 5.979, 9.2], [3.228, 10.823, 0.967], [5.649, 7.531, 3.011], [5.413, 2.25, 0.636], [9.212, 1.246, 4.287], [2.085, 2.235, 9.14]], "Zr": [[8.231, 3.072, 10.733], [5.977, 8.53, 11.112], [10.16, 2.455, 8.01], [2.198, 5.089, 7.497], [5.006, 4.947, 9.368], [4.314, 10.333, 8.967], [10.95, 4.833, 1.644]]}}, "structure_relaxed_by_dft": {"cubic_cell_side_angstrom": 11.038, "positions_angstrom": {"Al": [[10.854, 10.363, 6.501], [9.264, 6.343, 3.61], [2.455, 0.539, 5.876], [4.718, 7.155, 6.968], [10.582, 3.885, 5.054], [7.212, 7.712, 8.545]], "Hf": [[3.809, 4.878, 1.69], [0.316, 10.264, 9.876], [8.225, 6.735, 0.893], [7.885, 5.105, 6.955], [1.692, 8.384, 7.885], [8.5, 10.822, 0.749], [1.511, 1.833, 2.706], [2.205, 7.004, 10.922], [3.848, 3.26, 4.523], [6.724, 4.088, 3.544]], "O": [[1.03, 10.837, 2.811], [9.575, 4.544, 8.819], [0.61, 4.038, 6.448], [8.436, 8.08, 3.595], [3.777, 6.997, 2.556], [7.802, 8.887, 0.958], [2.76, 3.506, 2.801], [1.092, 3.514, 8.864], [5.298, 0.45, 7.954], [1.475, 10.14, 5.985], [6.458, 7.048, 7.028], [5.321, 9.292, 2.086], [6.043, 2.784, 10.083], [10.92, 9.427, 7.975], [7.833, 5.627, 2.853], [5.75, 8.731, 9.028], [1.565, 6.938, 6.341], [8.083, 1.769, 0.413], [3.26, 1.141, 1.882], [6.749, 4.641, 5.435], [4.39, 10.985, 10.809], [6.896, 10.617, 10.349], [2.878, 4.895, 5.454], [8.791, 2.188, 8.778], [9.191, 3.645, 6.175], [0.371, 2.986, 1.54], [10.393, 9.926, 0.786], [3.978, 5.803, 10.817], [8.037, 9.263, 8.042], [2.253, 10.259, 8.71], [10.234, 0.947, 6.64], [0.406, 5.738, 10.637], [10.556, 5.051, 3.749], [1.061, 8.364, 9.893], [10.003, 6.799, 2.003], [9.012, 6.547, 5.465], [3.716, 8.542, 10.74], [3.703, 8.488, 7.568], [4.544, 2.649, 6.415], [5.541, 2.316, 4.014], [3.465, 3.54, 8.601], [6.913, 6.976, 10.21], [9.43, 7.372, 10.394], [9.328, 10.775, 9.871], [10.738, 2.246, 4.163], [3.895, 3.27, 0.24], [6.871, 4.528, 8.632], [2.364, 1.777, 4.601], [8.639, 6.742, 8.015], [9.877, 9.393, 5.392], [2.134, 1.632, 7.245], [0.377, 1.185, 9.15], [6.108, 6.884, 1.424], [1.483, 8.338, 1.504], [4.105, 7.297, 5.264], [9.089, 0.212, 2.711], [8.285, 2.813, 3.317], [1.675, 11.03, 0.14], [4.145, 11.027, 5.609], [5.979, 3.853, 1.498], [1.917, 5.609, 1.486], [4.787, 4.855, 3.527], [8.956, 4.799, 0.447], [4.278, 5.656, 7.756], [2.1, 6.47, 8.813]], "Te": [[8.318, 8.361, 5.437], [0.109, 9.218, 2.392], [7.817, 11.005, 8.699], [5.54, 1.117, 6.127], [2.467, 6.599, 4.693], [10.295, 6.362, 9.095], [3.136, 10.395, 1.143], [5.47, 7.673, 3.043], [5.388, 2.172, 0.745], [9.018, 1.368, 4.194], [2.203, 1.937, 9.103]], "Zr": [[8.117, 3.394, 10.185], [5.904, 8.589, 0.041], [10.475, 2.642, 7.75], [2.227, 4.881, 7.588], [4.922, 4.598, 9.422], [4.216, 10.036, 8.921], [10.971, 4.912, 1.424]]}}, "run_times": ["melt and quench on the learned potential PET-MAD-S 1.6 (with VASP's single points, to correct its pressure), 6 runs (99 to 104 atoms): 3,908 to 11,947 s each on 4 vCPUs (AMD EPYC, Intel Xeon).", "r²SCAN+rVV10 relaxation in VASP, 6 runs (99 to 104 atoms): 443 to 2,697 s each on 16 vCPUs (AMD EPYC, Intel Xeon).", "r²SCAN response to a field in VASP, 4 runs (99 to 104 atoms): 1,181 to 5,553 s each on 16 vCPUs (AMD EPYC, Intel Xeon).", "r²SCAN+rVV10 force constants in VASP, 4 runs (99 to 104 atoms): 503 to 1,155 s each on 16 vCPUs (AMD EPYC).", "r²SCAN+rVV10 elastic constants in VASP, 6 runs (99 to 104 atoms): 784 to 2,146 s each on 16 vCPUs (AMD EPYC, Intel Xeon).", "HSE06 levels in VASP, 4 runs (99 to 104 atoms): 182 to 371 s each on 16 vCPUs (AMD EPYC, Intel Xeon).", "r²SCAN optical spectrum in VASP, 4 runs (99 to 104 atoms): 617 to 943 s each on 16 vCPUs (AMD EPYC, Intel Xeon)."]}